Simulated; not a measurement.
{"formula": "SrPd2Zn3", "space_group": "P6/mmm", "property": "orbital make-up of the electronic states", "method": {"name": "r²SCAN, with Löwdin's projections of the states", "program": "our DFT code", "known_error": "In our tests on 61 crystals, our DFT code and VASP agreed within 0.05 eV on a centre and 1 point on a share nine times in ten, but another choice of orbitals often changes a share by 10 to 60% of itself, and typically moves a centre by 0.1 eV, or by 0.3 for an early metal's d and 0.7 for a metal's p."}, "notes": ["Our DFT code projects the states on free atoms' orbitals, made orthogonal by Löwdin's method, and our own script averages over energy, so counts and shares are approximate.", "A shell's centre is the mean energy of the middle 80% of its filled states, over all its element's atoms, and its marks are the means around their 10% and 90% points. Its count includes its share of the bonds, so a formally empty shell has one too.", "In our tests against measurement (in arXiv:1505.05245 and arXiv:2007.11150), r²SCAN put the d states of Zn and Cd 1.6 to 3.2 eV too high.", "Energies are from the Fermi level, and states are counted down to −12 eV, or −17 for Zn 3d. A shell may have gaps between its marks, so its centre is a mean and needn't be a level. Weight in a distant band can pull a mark far out, and the centre too.", "Densities of states are of both spins, and are converged to about 5%, except beside narrow peaks and in dips. Those at the Fermi level are averaged over about 0.1 eV, so beside a steep edge they take in its tail.", "The empty d shell of Sr is projected on for the shares, and not for the counts.", "The d shell of Sr is wide enough to take in part of the neighbours' states, so its weight at the Fermi level can be too high."], "caution": "Some of these results are doubtful; see the notes after them.", "values": {"filled_shells": {"Pd 4d": {"electrons_per_atom": 9.6, "centre_eV": -3.21, "lower_mark_eV": -4.7, "upper_mark_eV": -2.1}, "Zn 3d": {"electrons_per_atom": 10.0, "centre_eV": -7.54, "lower_mark_eV": -7.9, "upper_mark_eV": -7.2}}, "states_at_the_fermi_level_per_eV_per_atom": 0.42, "mean_states_per_eV_per_atom_in_ranges_from_the_fermi_level": {"−1.5 to 0 eV": 0.28, "−0.3 to 0 eV": 0.37, "0 to 0.3 eV": 0.52, "0 to 1.5 eV": 0.46}, "shares_at_the_fermi_level_percent": {"Sr 4d": 25, "Pd 4d": 14, "Zn 3d": 1, "the rest": 60}, "states_at_the_fermi_level_per_eV_per_atom_of_its_element": {"Sr 4d": 0.64, "Pd 4d": 0.18, "Zn 3d": 0.009}}, "structure": {"cell": {"a": 5.535, "c": 4.143}, "sites": [["Sr", "1a", 0, 0, 0], ["Pd", "2c", "1/3", "2/3", 0], ["Zn", "3g", 0.5, 0, 0.5]], "relaxed_in": "r²SCAN", "starting_structure": "a calculated one from the Open Quantum Materials Database"}, "ground_state": {"method": "r²SCAN", "program": "our DFT code", "energy_above_hull_meV_per_atom": 0, "magnetic_order": "none"}, "notes_on_the_results": {"notes": ["Within 1.5 eV of the Fermi level the density of states, per eV and atom and averaged over about 0.1 eV, is highest (0.59) at +0.65 eV. Within 1.5 eV of the Fermi level it is lowest (0.15) at −1.05 eV.", "The rest of the states lies in shells that aren't named, such as most elements' outer s, or in no orbital, as between the atoms. At the Fermi level it is so large that the named shells are a poor description. Most metals' empty p shells aren't projected on, so their neighbours' counts and shares take in part of that weight."]}, "run_times": {"this_property": ["Our DFT code, r²SCAN single point with density of states, 2 runs (6 atoms, 576 k-points, 3,136-point k-mesh for the density of states): 23 to 30 s each on 4 vCPUs (AMD EPYC).", "Of these, the runs added for the analysis of the shells (methods run: r²SCAN) used 2.0 vCPU-minutes.", "Of these, the runs added for the analysis of the Fermi level (methods run: r²SCAN) used 92 vCPU-seconds.", "A calculation may also rest on runs that weren't added for it."]}}